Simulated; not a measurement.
{"formula": "ZnTe", "space_group": "F-43m", "property": "sound speeds, the Debye temperature, and rough estimates of the thermal conductivity", "method": {"name": "Christoffel's equation for sound, starting from the crystal as relaxed in r²SCAN+D3", "program": "dft", "run_in": "r²SCAN+D3", "by_quantity": ["Debye temperature, longitudinal speed of sound, transverse speed of sound: r²SCAN+D3, from the elastic constants"], "in_general": "The elastic constants, from strained cells in the ground state's own method, give the speeds and the Debye temperature. Cahill's model gives the conductivity of a glass, and Slack's formula a rough one for the crystal, with no scattering calculated and the anharmonicity guessed from Poisson's ratio. In our test on 51 measured crystals, with r²SCAN's elastic constants, Slack's was typically off by a factor of 2.6, either way. The ground state's own program gives the stresses. Our own scripts fit the elastic constants to them, and apply the published formulas."}, "structure": {"cell": {"a": 6.078}, "sites": [["Zn", "4a", 0, 0, 0], ["Te", "4c", 0.25, 0.25, 0.25]], "relaxed_in": "r²SCAN+D3", "starting_structure": "a measured one from the Crystallography Open Database"}, "values": {"longitudinal_sound_speed_of_a_polycrystal_in_km/s": 3.88, "shear_sound_speed_of_a_polycrystal_in_km/s": 2.12, "Debye_mean_of_the_sound_speeds_in_km/s": 2.34, "highest_sound_speed_in_any_direction_in_km/s": 4.14, "lowest_sound_speed_in_any_direction_in_km/s": 1.69, "acoustic_impedance_of_a_polycrystal_in_MRayl": 22.2, "Debye_temperature_from_the_elastic_constants_in_K": 229, "least_lattice_thermal_conductivity_at_300_K_by_Cahill's_model_in_W/(m_K)": 0.47, "lattice_thermal_conductivity_at_300_K_by_Slack's_formula_in_W/(m_K)": 7.9}, "notes_on_the_results": {"notes": ["Sound, from the elastic constants by the DFT code's r²SCAN+D3: in a polycrystal 3.88 km/s lengthwise and 2.12 in shear, from a bulk modulus of 52.0 GPa, a shear modulus of 25.5 GPa and a density of 5.71 g/cm³. Its acoustic impedance is 22.2 MRayl.", "The three waves' speeds in km/s are 3.60, 2.46 and 2.46 along a. Over all directions they range from 1.69 to 4.14.", "Debye temperature: 229 K, from a mean speed of 2.34 km/s, which is over the single crystal's directions and weights the slowest waves most.", "Cahill's model gives 0.47 W/(m K) at 300 K for the conductivity that its lattice would have as a glass, which is roughly the least that it could have.", "Slack's formula gives 7.9 W/(m K) at 300 K, for 2 atoms in the primitive cell and a Grüneisen parameter of 1.71, which is only guessed from Poisson's ratio, 0.29. No scattering of phonons was calculated."]}, "run_times": {"this_calculation": ["r²SCAN+D3 relaxation in a fixed cell for the elastic constants, 2 runs (2 atoms, 7×7×7 k-mesh, 3 steps): 10 to 12 s each on 4 vCPUs (Intel Xeon)."]}}